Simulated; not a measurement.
{"title": "On fluorinated α-Al₂O₃(0001), with 15.3 F per nm², AlCl(CH₃)₂ hands one Cl to one Al atom that has 2 already, and leaves with one of the surface's halogen atoms", "sort": "barrier of a ligand exchange", "process": "A model of a step in thermal atomic layer etching. Materials and reagents are varied systematically, so this pair needn't be a known or workable etch.", "equation": "F* + AlCl(CH₃)₂ → Cl* + AlF(CH₃)₂", "notation": "A star marks what is bound to the surface. Each gas is the one written molecule, though some would condense or form dimers, as those of Al and Ga do strongly.", "surface": "fluorinated α-Al₂O₃(0001), with 15.3 F per nm². The reacting atom is one of the top Al atoms, chosen for its bonds to F. Before any exchange it has 3 O and 3 F as neighbours, of which no F is terminal. Only paths that hand the ligand to that atom were searched. It already carries 2 Cl in place of as many of the surface's F, in the lowest form that a search with the potential and DFT's relaxations found. That state may be metastable, since the learned potential met a form 0.20 eV below its own lowest, in which a ligand was no longer bonded to the reacting atom, and which DFT didn't calculate.", "series": [{"series": "On fluorides and fluorinated surfaces, AlCl(CH₃)₂ hands one Cl to a metal atom that has 2 already, and leaves with one of the surface's halogen atoms", "what_changes": "the surface", "here": "fluorinated α-Al₂O₃(0001), with 15.3 F per nm²"}, {"series": "On fluorinated α-Al₂O₃(0001), with 15.3 F per nm², a reagent hands one Cl to one Al atom that has 2 already, and leaves with one of the surface's halogen atoms", "what_changes": "the reagent", "here": "AlCl(CH₃)₂"}, {"series": "On fluorinated α-Al₂O₃(0001), with 15.3 F per nm², AlCl(CH₃)₂ hands one Cl after another to one Al atom", "what_changes": "the number that the atom has already", "here": 2}], "method": {"slab": "The slab was cut from the bulk crystal, with 4 Al–O₃–Al layers, of which the lowest is held. Each outer Al and its three O were replaced by three F. Its back has the same ending, which is held too. For this record DFT relaxed all but the 28 held atoms of the slab's 126 (Al₄₂O₄₂Cl₂F₄₀), in a periodic cell of 12.58 by 12.58 Å at 120° (1.37 nm²) that is 22.5 Å high.", "dft": "Plane-wave PAW DFT, with a cutoff of 570 eV (around which the plane waves fade out), the Γ point alone, Gaussian smearing of 0.02 eV and a dipole correction. Each gas is one molecule in a box, at the same cutoff. Structures were converged on r²SCAN+rVV10's own forces, to 0.03 eV/Å unless a doubt says otherwise, by our optimiser, in which a learned potential only chooses the next point. Each energy is then a single point with a search for lower electronic states, magnetic ones included. The values in HSE06-D3(BJ), rev-vdW-DF2, RPBE and ωB97M-V are such single points on r²SCAN+rVV10's structures, and not those methods' own minima or saddles. RPBE has no dispersion term, so can put a state that dispersion binds, as it does a large adsorbed molecule, far too high.", "search": "Paths were searched with the potential PET-MAD (PET-MAD-S 1.6, learned from r²SCAN without spin), with D3(BJ) added. From 16 choices of reacting atoms it relaxed 277 poses with the bonds half made, tried to climb from 45 of them to saddles, and drove the bonds from 20 other starts, and found 31 paths, repeats included. The choices were of these sorts: Al goes to a bridging F of the same Al atom; Al goes to a bridging F that isn't bonded to that Al atom. 3 of the lowest paths were then tried in DFT. The record gives one that runs downhill from the gas if there is one, and otherwise the lowest, preferring those without side reactions. Each saddle has a negative curvature in DFT, and was followed down on both sides. A lower path, or another reaction altogether, may exist. Any barrier between the gas and the path's start wasn't searched for in DFT. Where a path's products lie above its saddle, it was ranked mostly by their energy in the potential. The potential also searched for deeper bound states, from about 30 starts in which the ligand had already passed. In r²SCAN+rVV10, none had a rise to the products over 0.1 eV above the path's largest.", "zero_point_terms": "They are harmonic, from the vibrations of 18 atoms at and around the reacting bonds, with all the others held.", "warnings": "The optimiser's points go through the program's interface for dynamics, which can warn of a trajectory's energy whenever the search jumps to an unrelated structure. A real change of electronic state at a given structure shows against its single point, and is then listed as a doubt."}, "known_errors": ["This sort missed our check against the temperatures at which chlorosilanes begin to exchange Cl for F on fluoride powders, which tests only an order. Over 14 cases, the path's highest point over the free reagent in r²SCAN+rVV10 put 16 of 22 like pairs (73%) in the measured order, where the mark was 75% and chance gives 50%. No other reagent or sort of surface was tested. Si(CH₃)₄, which doesn't react, lay above SiCl₄ on 5 of the 5 fluorides that have both values, where the mark was 5 of 6. No single step's measured barrier was found.", "A search with twice the effort and another seed led DFT to a highest saddle or a product over 0.1 eV lower in 8 of 28 repeated cases (by up to 1.19 eV), and to another sort of outcome in 3. On bare oxides alone, it found a lower one in 4 of 7. A finer k-mesh changed 14 cases' energies by 0.003 eV on average (0.4% of their mean size), and by at most 0.01.", "Molecules and crystals passed our check of the changes between like cases, against measured or tabulated enthalpies, which include the vibrations that these energies lack. r²SCAN+rVV10's mean errors, with their shares of the enthalpies' mean size, were 0.17 eV (5%) for 19 sublimations of halides, 0.10 eV (9%) for 13 gaseous dimers and adducts, 0.31 eV (33%) for 9 gas reactions that each exchange two to four F for Cl (half of it from InF₃ alone) and 0.33 eV (35%) for 4 reactions that form gaseous acetylacetonates. In the first two groups its values mostly lie above the enthalpies. On r²SCAN+rVV10's structures the four shares were 4, 8, 50 and 52% in HSE06-D3(BJ); 11, 10, 39 and 46% in rev-vdW-DF2; 43, 42, 41 and 53% in RPBE; 4, 5, 35 and 24% in ωB97M-V.", "Energies are electronic ones, extrapolated to no smearing, with no zero-point, thermal or entropy terms and no spin–orbit coupling. They hold for this slab and coverage, and the slab's size wasn't varied for this case."], "doubts": ["Its metal atoms are sixfold, under a closed layer of bridging F, so it's probably far less reactive than a rough fluorinated surface.", "Some of these results are doubtful; see the notes after them."], "reacting_bonds": {"site_and_mechanism": "Al goes to a bridging F of the same Al atom", "bonds_to_form": ["Cl128–Al104", "Al127–F115"], "bonds_to_break": ["Al127–Cl128"], "bonds_free_to_break_or_stay": ["F115–Al104"]}, "outcome": "Two saddles were found on the path. The step's largest rise is from the path's start to the products apart.", "values": [{"quantity": "barrier", "definition": "The energy of saddle 1 less that of the path's start. It's the path's largest rise from a minimum to a later saddle.", "eV": {"r²SCAN+rVV10": 1.53, "HSE06-D3(BJ)": 1.62, "rev-vdW-DF2": 1.51, "RPBE": 1.79, "ωB97M-V": 1.5}, "agreement": "The slab's 4 methods with dispersion span 0.12 eV, or 8% of r²SCAN+rVV10's value.", "zero_point_term_to_add_eV": {"r²SCAN+rVV10": 0.01}}, {"quantity": "saddle's energy from the gas", "definition": "The energy of saddle 1 less that of the reactants apart. It's negative where the saddle lies below the gas's level.", "eV": {"r²SCAN+rVV10": 1.12, "HSE06-D3(BJ)": 1.1, "rev-vdW-DF2": 1.16, "RPBE": 2.04, "ωB97M-V": 1.06}, "agreement": "The slab's 4 methods with dispersion agree on the sign, and span 0.10 eV, or 9% of r²SCAN+rVV10's value. RPBE, without dispersion, has the same sign as r²SCAN+rVV10.", "zero_point_term_to_add_eV": {"r²SCAN+rVV10": 0.05}}, {"quantity": "reverse barrier", "definition": "The energy of saddle 1 less that of intermediate 1. It's the largest such rise on the way back from the path's end. Each method takes its own largest such value, among the sound states that it calculated, so in RPBE it's from the path's end to saddle 1.", "eV": {"r²SCAN+rVV10": 1.32, "HSE06-D3(BJ)": 1.3, "rev-vdW-DF2": 1.52, "RPBE": 2.55, "ωB97M-V": 1.27}, "agreement": "The slab's 4 methods with dispersion span 0.25 eV, or 19% of r²SCAN+rVV10's value.", "zero_point_term_to_add_eV": {"r²SCAN+rVV10": 0.0}}, {"quantity": "largest rise", "definition": "Each method's own largest rise from one state to a later one, between the reactants and the products, among the states that it calculated. In r²SCAN+rVV10 it's from the path's start to the products apart.", "eV": {"r²SCAN+rVV10": 2.24, "HSE06-D3(BJ)": 2.3, "rev-vdW-DF2": 1.71, "RPBE": 2.04, "ωB97M-V": 2.22}, "agreement": "The slab's 4 methods with dispersion span 0.59 eV, or 26% of r²SCAN+rVV10's value.", "zero_point_term_to_add_eV": {"r²SCAN+rVV10": -0.08}}, {"quantity": "adsorption energy", "definition": "The energy of the path's start less that of the reactants apart. It's negative where the gas binds, before it reacts. Only places near the reacting sites were searched.", "eV": {"r²SCAN+rVV10": -0.41, "HSE06-D3(BJ)": -0.52, "rev-vdW-DF2": -0.36, "RPBE": 0.25, "ωB97M-V": -0.45}, "agreement": "The slab's 4 methods with dispersion agree on the sign, and span 0.16 eV, or 39% of r²SCAN+rVV10's value. RPBE, without dispersion, has the opposite sign to r²SCAN+rVV10.", "zero_point_term_to_add_eV": {"r²SCAN+rVV10": 0.04}}, {"quantity": "reaction energy", "definition": "The energy of the products apart less that of the reactants apart. It's negative where the step releases energy. The surface after was relaxed from this path's end, and may not be in its lowest form.", "eV": {"r²SCAN+rVV10": 1.83, "HSE06-D3(BJ)": 1.78, "rev-vdW-DF2": 1.35, "RPBE": 0.27, "ωB97M-V": 1.77}, "agreement": "The slab's 4 methods with dispersion agree on the sign, and span 0.48 eV, or 26% of r²SCAN+rVV10's value. RPBE, without dispersion, has the same sign as r²SCAN+rVV10.", "zero_point_term_to_add_eV": {"r²SCAN+rVV10": -0.04}}, {"quantity": "reaction energy before anything leaves", "definition": "The energy of the path's end less that of the reactants apart.", "eV": {"r²SCAN+rVV10": 0.18, "HSE06-D3(BJ)": 0.14, "rev-vdW-DF2": -0.1, "RPBE": -0.52, "ωB97M-V": 0.15}, "agreement": "The slab's 4 methods with dispersion disagree on the sign, and span 0.28 eV, or 156% of r²SCAN+rVV10's value. RPBE, without dispersion, has the opposite sign to r²SCAN+rVV10.", "zero_point_term_to_add_eV": {"r²SCAN+rVV10": 0.03}}, {"quantity": "desorption energy of what leaves", "definition": "The energy of the products apart less that of the path's end. It includes the surface's relaxation afterwards, and no barrier to it was searched for.", "eV": {"r²SCAN+rVV10": 1.65, "HSE06-D3(BJ)": 1.64, "rev-vdW-DF2": 1.44, "RPBE": 0.78, "ωB97M-V": 1.62}, "agreement": "The slab's 4 methods with dispersion agree on the sign, and span 0.21 eV, or 13% of r²SCAN+rVV10's value. RPBE, without dispersion, has the same sign as r²SCAN+rVV10.", "zero_point_term_to_add_eV": {"r²SCAN+rVV10": -0.07}}, {"quantity": "reaction energy once the surface has settled", "definition": "The same equation's energy, with the surface after in the lowest form that a separate search found for the ligand on that atom. It was relaxed by DFT, at a cutoff of 570 eV throughout, and no path to it was calculated. This record's doubts don't cover that form. r²SCAN+rVV10 chose that product, and in RPBE the path's own is lower.", "eV": {"r²SCAN+rVV10": 1.22, "rev-vdW-DF2": 1.11, "RPBE": 1.38, "HSE06-D3(BJ)": 1.05, "ωB97M-V": 1.12}, "agreement": "The slab's 4 methods with dispersion agree on the sign, and span 0.17 eV, or 14% of r²SCAN+rVV10's value. RPBE, without dispersion, has the same sign as r²SCAN+rVV10."}], "rate_constants": {"about": "log₁₀ of rates in s⁻¹ over one saddle at one site, by harmonic transition-state theory. Each takes its method's energies, and r²SCAN+rVV10's quantum vibrations of the atoms that the zero-point terms cover, with those under 50 cm⁻¹ raised to that. The spread is that of the methods with dispersion. It isn't the whole error, since tunnelling, other paths, anharmonic motion and the other atoms' entropy are left out. None is given where a barrier is too low for the theory, or from a molecule that the method binds by under 3kT. They haven't been checked against measurements, and aren't rates of growth or etching.", "tables": [{"of": "From the gas over saddle 1. It's for a free site and an ideal gas at 1 Torr, and holds while adsorbed molecules mostly desorb again. None is given where they would mostly fill the site. The products lie above this saddle, so the whole step can be far slower.", "rates": [{"celsius": 150, "log10_per_second": {"r²SCAN+rVV10": -14.4, "HSE06-D3(BJ)": -14.2, "rev-vdW-DF2": -14.9, "RPBE": -25.4, "ωB97M-V": -13.7}, "spread_in_decades": 1.2}, {"celsius": 250, "log10_per_second": {"r²SCAN+rVV10": -11.7, "HSE06-D3(BJ)": -11.4, "rev-vdW-DF2": -12.0, "RPBE": -20.5, "ωB97M-V": -11.1}, "spread_in_decades": 0.9}, {"celsius": 350, "log10_per_second": {"r²SCAN+rVV10": -9.8, "HSE06-D3(BJ)": -9.6, "rev-vdW-DF2": -10.1, "RPBE": -17.2, "ωB97M-V": -9.3}, "spread_in_decades": 0.8}]}, {"of": "From the path's start over saddle 1. The molecule can desorb instead, so this doesn't rank gases by how readily they react. The products lie above this saddle, so the whole step can be far slower.", "rates": [{"celsius": 150, "log10_per_second": {"r²SCAN+rVV10": -6.3, "HSE06-D3(BJ)": -7.3, "rev-vdW-DF2": -6.1, "RPBE": null, "ωB97M-V": -5.9}, "spread_in_decades": 1.4}, {"celsius": 250, "log10_per_second": {"r²SCAN+rVV10": -2.8, "HSE06-D3(BJ)": -3.6, "rev-vdW-DF2": -2.6, "RPBE": null, "ωB97M-V": -2.5}, "spread_in_decades": 1.1}, {"celsius": 350, "log10_per_second": {"r²SCAN+rVV10": -0.4, "HSE06-D3(BJ)": -1.1, "rev-vdW-DF2": -0.3, "RPBE": null, "ωB97M-V": -0.2}, "spread_in_decades": 0.9}]}, {"of": "Backwards from intermediate 1 over saddle 1. The molecule can desorb instead, so this doesn't rank gases by how readily they react. In RPBE another of the path's rises is larger, so there the step can be slower than this.", "rates": [{"celsius": 150, "log10_per_second": {"r²SCAN+rVV10": -4.0, "HSE06-D3(BJ)": -3.7, "rev-vdW-DF2": -6.3, "RPBE": -16.3, "ωB97M-V": -3.3}, "spread_in_decades": 3.0}, {"celsius": 250, "log10_per_second": {"r²SCAN+rVV10": -1.0, "HSE06-D3(BJ)": -0.7, "rev-vdW-DF2": -2.9, "RPBE": -10.9, "ωB97M-V": -0.5}, "spread_in_decades": 2.4}, {"celsius": 350, "log10_per_second": {"r²SCAN+rVV10": 1.1, "HSE06-D3(BJ)": 1.3, "rev-vdW-DF2": -0.5, "RPBE": -7.3, "ωB97M-V": 1.5}, "spread_in_decades": 2.0}]}]}, "states": {"about": "All of these are r²SCAN+rVV10's, unless a key names another method. An atom's number is its place in the cell, and a bonded neighbour is any atom within about 1.3 times the sum of the covalent radii, which at a saddle can be a mere contact. Energies count from the surface before the step, with any arriving gas far away. An imaginary wavenumber is from DFT's curvature along a direction that the optimiser's model gave, so its size is a lower limit. A slab's gap and edges are those of the whole thin slab at its k-points, surface states and underside included, so they aren't the material's own. Where a molecule has no bound empty level, its LUMO is a state of its box. The dipole is the whole cell's, and is positive where its positive end is on top. A bond is called parted once it's over a fifth longer than at first, so its atoms can still be bonded neighbours.", "in_order": [{"state": "the surface before the step", "is": "a minimum", "lengths_Å": {"F115–Al104": 1.77}, "bonded_neighbours_Å": {"Al104": "F115 1.77, O79 1.93, O74 1.93, O73 1.94, Cl126 2.20, Cl125 2.21", "F115": "Al104 1.77, Al96 1.82"}, "bader_charges_e": {"Al104": 2.57, "F115": -0.9}, "gap_eV": {"r²SCAN+rVV10": 6.73, "HSE06-D3(BJ)": 7.54}, "band_edges_from_the_vacuum_eV": {"r²SCAN+rVV10": {"highest_filled": -8.36, "lowest_empty": -1.63}, "HSE06-D3(BJ)": {"highest_filled": -9.05, "lowest_empty": -1.5}}, "dipole_e_Å": -0.07}, {"state": "the arriving gas", "is": "a molecule of AlC₂H₆Cl", "lengths_Å": {"Al127–Cl128": 2.11}, "bonded_neighbours_Å": {"Al127": "C133 1.94, C129 1.94, Cl128 2.11", "Cl128": "Al127 2.11"}, "bader_charges_e": {"Al127": 2.36, "Cl128": -0.85}, "homo_lumo_gap_eV": {"r²SCAN+rVV10": 5.82, "HSE06-D3(BJ)": 6.49}}, {"state": "the path's start", "is": "a minimum", "energy_eV": -0.41, "lengths_Å": {"Cl128–Al104": 4.27, "Al127–F115": 3.79, "Al127–Cl128": 2.12, "F115–Al104": 1.77}, "bonded_neighbours_Å": {"Al104": "F115 1.77, O79 1.93, O74 1.94, O73 1.95, Cl126 2.19, Cl125 2.20", "F115": "Al104 1.77, Al96 1.81", "Al127": "C129 1.94, C133 1.94, Cl128 2.12", "Cl128": "Al127 2.12"}, "bader_charges_e": {"Al104": 2.57, "F115": -0.9, "Al127": 2.37, "Cl128": -0.84, "sum over the atoms from the gas": 0.03}, "gap_eV": {"r²SCAN+rVV10": 5.08, "HSE06-D3(BJ)": 5.81}, "dipole_e_Å": -0.18}, {"state": "saddle 1", "is": "a saddle", "energy_eV": 1.12, "lengths_Å": {"Cl128–Al104": 2.61, "Al127–F115": 2.89, "Al127–Cl128": 2.3, "F115–Al104": 1.69}, "angles_deg": {"Al127–Cl128–Al104": 108, "F115–Al104–Cl128": 72, "Cl128–Al127–F115": 59, "Al104–F115–Al127": 117}, "imaginary_wavenumber_per_cm": 132, "bonded_neighbours_Å": {"Al104": "F115 1.69, O79 2.04, Cl126 2.10, Cl125 2.17, Cl128 2.61", "F115": "Al104 1.69, Al96 1.77", "Al127": "C129 1.94, C133 1.94, F114 1.97, Cl128 2.30", "Cl128": "Al127 2.30, Al104 2.61"}, "bader_charges_e": {"Al104": 2.54, "F115": -0.92, "Al127": 2.42, "Cl128": -0.83}, "gap_eV": {"r²SCAN+rVV10": 5.05, "HSE06-D3(BJ)": 5.8}, "dipole_e_Å": -0.03, "other_bonds_since_the_reactants": "F114–Al127 formed, and O73–Al104, O74–Al104 and Al96–F114 parted"}, {"state": "intermediate 1", "is": "a minimum", "energy_eV": -0.2, "lengths_Å": {"Cl128–Al104": 2.2, "Al127–F115": 3.46, "Al127–Cl128": 2.41, "F115–Al104": 1.73}, "bonded_neighbours_Å": {"Al104": "F115 1.73, Cl125 2.08, Cl126 2.11, Cl128 2.20", "F115": "Al104 1.73, Al96 1.85", "Al127": "F114 1.86, C129 1.93, C133 1.93, Cl128 2.41", "Cl128": "Al104 2.20, Al127 2.41"}, "bader_charges_e": {"Al104": 2.51, "F115": -0.91, "Al127": 2.41, "Cl128": -0.84}, "gap_eV": {"r²SCAN+rVV10": 5.71, "HSE06-D3(BJ)": 6.45}, "dipole_e_Å": 0.45, "other_bonds_since_the_reactants": "F114–Al127 formed, and O73–Al104, O74–Al104, O79–Al104, Al92–Cl126, Al95–Cl125 and Al96–F114 parted"}, {"state": "saddle 2", "is": "a saddle", "energy_eV": 0.41, "lengths_Å": {"Cl128–Al104": 2.13, "Al127–F115": 2.17, "Al127–Cl128": 2.68, "F115–Al104": 1.77}, "angles_deg": {"Al127–Cl128–Al104": 80, "F115–Al104–Cl128": 94, "Cl128–Al127–F115": 72, "Al104–F115–Al127": 104}, "imaginary_wavenumber_per_cm": 104, "bonded_neighbours_Å": {"Al104": "F115 1.77, Cl125 2.08, Cl126 2.11, Cl128 2.13", "F115": "Al104 1.77, Al127 2.17, Al96 2.30", "Al127": "C129 1.93, C133 1.93, F114 1.93, F115 2.17, Cl128 2.68", "Cl128": "Al104 2.13, Al127 2.68"}, "bader_charges_e": {"Al104": 2.51, "F115": -0.93, "Al127": 2.41, "Cl128": -0.83}, "gap_eV": {"r²SCAN+rVV10": 5.66, "HSE06-D3(BJ)": 6.42}, "dipole_e_Å": 0.34, "other_bonds_since_the_reactants": "F114–Al127 formed, and O73–Al104, O74–Al104, O79–Al104, Al95–Cl125, Al96–F114 and Al96–F115 parted"}, {"state": "the path's end", "is": "a minimum", "energy_eV": 0.18, "lengths_Å": {"Cl128–Al104": 2.09, "Al127–F115": 1.81, "Al127–Cl128": 4.53, "F115–Al104": 1.78}, "bonded_neighbours_Å": {"Al104": "F115 1.78, Cl128 2.09, Cl125 2.09, Cl126 2.18", "F115": "Al104 1.78, Al127 1.81", "Al127": "F115 1.81, F114 1.93, C129 1.93, C133 1.93", "Cl128": "Al104 2.09"}, "bader_charges_e": {"Al104": 2.51, "F115": -0.93, "Al127": 2.45, "Cl128": -0.82}, "gap_eV": {"r²SCAN+rVV10": 5.22, "HSE06-D3(BJ)": 6.07}, "dipole_e_Å": -0.09, "other_bonds_since_the_reactants": "F114–Al127 formed, and O73–Al104, O74–Al104, O79–Al104, Al95–Cl125, Al96–F114 and Al96–F115 parted"}, {"state": "the surface after the step", "is": "a minimum", "lengths_Å": {"Cl128–Al104": 2.08}, "bonded_neighbours_Å": {"Al104": "F114 1.85, Cl128 2.08, Cl125 2.08, Cl126 2.21", "Cl128": "Al104 2.08"}, "bader_charges_e": {"Al104": 2.5, "Cl128": -0.81}, "gap_eV": {"r²SCAN+rVV10": 6.14, "HSE06-D3(BJ)": 6.95}, "band_edges_from_the_vacuum_eV": {"r²SCAN+rVV10": {"highest_filled": -8.3, "lowest_empty": -2.16}, "HSE06-D3(BJ)": {"highest_filled": -8.96, "lowest_empty": -2.01}}, "dipole_e_Å": -0.1, "other_bonds_since_the_reactants": "Al96–Cl126 and Al104–F114 formed, and O73–Al104, O74–Al104, O79–Al104, Al92–Cl126, Al95–Cl125 and Al96–F114 parted"}, {"state": "the leaving gas", "is": "a molecule of AlC₂H₆F", "lengths_Å": {"Al127–F115": 1.66}, "bonded_neighbours_Å": {"F115": "Al127 1.66", "Al127": "F115 1.66, C129 1.94, C133 1.94"}, "bader_charges_e": {"F115": -0.89, "Al127": 2.41}, "homo_lumo_gap_eV": {"r²SCAN+rVV10": 6.16, "HSE06-D3(BJ)": 6.69}}]}, "structures": {"about": "Positions in Å of the reacting groups and the atoms that hold them, with the vacuum along +z. The minima and saddles are r²SCAN+rVV10's. The slab is periodic in its plane, so two bonded atoms may be printed a cell apart.", "the path's start": "O73 1.12 0.94 10.33; O74 0.27 -1.45 10.25; O79 -1.38 0.50 10.30; Al96 -0.92 -2.62 11.14; Al104 -0.03 -0.05 11.56; F114 -2.11 -3.47 12.32; F115 -1.17 -1.21 12.25; Cl125 1.63 -0.67 12.86; Cl126 -0.40 1.63 12.92; Al127 -1.83 -3.54 15.17; Cl128 -1.17 -1.54 15.39; C129 -0.46 -4.91 15.27; H130 -0.25 -5.11 16.33; H131 -0.76 -5.86 14.82; H132 0.49 -4.60 14.82; C133 -3.74 -3.84 15.25; H134 -4.04 -3.83 16.30; H135 -4.32 -3.05 14.76; H136 -4.04 -4.80 14.84", "saddle 1": "O73 1.15 1.00 10.23; O74 0.31 -1.50 10.14; O79 -1.40 0.48 10.55; Al96 -0.81 -2.61 10.87; Al104 -0.56 -0.02 12.35; F114 -2.35 -3.51 12.67; F115 -1.34 -1.50 12.14; Cl125 1.44 -0.68 12.87; Cl126 -0.36 1.94 13.09; Al127 -2.13 -2.94 14.54; Cl128 -1.62 -0.70 14.63; C129 -0.57 -3.93 15.12; H130 -0.55 -3.95 16.21; H131 -0.59 -4.97 14.78; H132 0.38 -3.50 14.79; C133 -3.93 -3.15 15.20; H134 -3.97 -2.88 16.26; H135 -4.68 -2.54 14.69; H136 -4.26 -4.19 15.13", "saddle 2": "O73 1.18 1.01 10.21; O74 0.33 -1.48 10.24; O79 -1.45 0.50 10.24; Al96 -0.80 -2.54 11.00; Al104 -0.21 -0.33 14.00; F114 -2.22 -3.46 12.52; F115 -1.19 -1.38 12.96; Cl125 1.74 -1.03 14.24; Cl126 -0.18 1.58 13.10; Al127 -2.05 -2.82 14.34; Cl128 -1.46 -0.59 15.70; C129 -0.60 -3.88 15.06; H130 -0.71 -3.92 16.15; H131 -0.66 -4.90 14.68; H132 0.41 -3.51 14.85; C133 -3.86 -2.70 14.99; H134 -3.81 -2.82 16.08; H135 -4.34 -1.74 14.80; H136 -4.52 -3.48 14.60", "the path's end": "O73 1.18 1.01 10.19; O74 0.33 -1.47 10.19; O79 -1.45 0.50 10.20; Al96 -0.80 -2.56 10.88; Al104 -1.02 0.19 14.75; F114 -2.18 -3.31 12.54; F115 -1.64 -1.36 14.13; Cl125 0.52 -0.38 16.05; Cl126 -0.14 1.01 12.93; Al127 -2.03 -3.11 14.45; Cl128 -2.65 1.25 15.50; C129 -0.47 -4.05 15.08; H130 -0.45 -4.02 16.18; H131 -0.48 -5.10 14.80; H132 0.48 -3.62 14.74; C133 -3.82 -3.22 15.16; H134 -3.80 -2.99 16.23; H135 -4.53 -2.54 14.70; H136 -4.23 -4.23 15.07"}, "notes_on_the_results": {"doubts": ["By the surface after the step, Al104 has lost 3 further bonds and risen 2.7 Å. So this path also pulls that atom from its site, and says little about the step at a more open one.", "DFT also converged a saddle 0.45 eV lower, on a proposed path that it didn't follow. That may belong to only a part of the step or lead to a poorer product, or the barrier may be that much lower.", "This path leaves the surface 0.61 eV above its lowest form, so its reaction energy, and any rise to its products, overstate what the exchange has to cost."]}, "run_times": ["search for low forms with the learned potential PET-MAD and D3(BJ), 3 runs (126 atoms): 1,216 to 1,419 s each on 16 vCPUs (AMD EPYC).", "r²SCAN+rVV10 relaxation, with the learned potential PET-MAD choosing the steps, 11 runs (126 to 136 atoms): 31 to 325 s each on 16 vCPUs (AMD EPYC, Intel Xeon).", "r²SCAN+rVV10 single point, with a search for lower electronic states, 16 runs (126 to 136 atoms): 44 to 223 s each on 16 vCPUs (AMD EPYC, AMD EPYC 9755, Intel Xeon).", "search for a molecule's low forms with the learned potential OrbMol-v2, 2 runs (10 atoms): 18 to 21 s each on 8 vCPUs (AMD EPYC).", "search for the step's paths with the learned potential PET-MAD and D3(BJ) (136 atoms): 8,374 s on 16 vCPUs (AMD EPYC).", "r²SCAN+rVV10 relaxation of a molecule in the DFT code, with the learned potential PET-MAD choosing the steps, 3 runs (10 atoms): 19 to 30 s each on 8 vCPUs (AMD EPYC, Intel Xeon).", "r²SCAN+rVV10 single point of a molecule in the DFT code, with a search for lower electronic states, 5 runs (10 atoms): 26 to 59 s each on 8 vCPUs (AMD EPYC, Intel Xeon).", "r²SCAN+rVV10 search for saddles and their ends in the DFT code, with the learned potential PET-MAD choosing the steps (136 atoms): 762 s on 16 vCPUs (AMD EPYC).", "rev-vdW-DF2 single point of a molecule in the DFT code, with a search for lower electronic states, 4 runs (10 atoms): 18 to 40 s each on 8 vCPUs (AMD EPYC, Intel Xeon).", "RPBE single point of a molecule in the DFT code, with a search for lower electronic states, 4 runs (10 atoms): 11 to 45 s each on 8 vCPUs (AMD EPYC, Intel Xeon).", "HSE06-D3(BJ) single point of a molecule in the DFT code, with a search for lower electronic states, 4 runs (10 atoms): 29 to 64 s each on 8 vCPUs (AMD EPYC, Intel Xeon).", "ωB97M-V single point of a molecule in the DFT code, with a search for lower electronic states, 2 runs (10 atoms): 50 to 97 s each on 8 vCPUs (AMD EPYC, Intel Xeon).", "rev-vdW-DF2 single point, with a search for lower electronic states, 5 runs (126 to 136 atoms): 33 to 119 s each on 16 vCPUs (AMD EPYC, Intel Xeon).", "RPBE single point, with a search for lower electronic states, 5 runs (126 to 136 atoms): 27 to 68 s each on 16 vCPUs (AMD EPYC, Intel Xeon).", "HSE06-D3(BJ) single point, with a search for lower electronic states, 2 runs (126 to 136 atoms): 160 to 276 s each on 16 vCPUs (AMD EPYC, Intel Xeon).", "ωB97M-V single point, with a search for lower electronic states, 2 runs (126 to 136 atoms): 642 to 1,581 s each on 16 vCPUs (AMD EPYC, Intel Xeon).", "rev-vdW-DF2 single points on 5 structures in the DFT code, with a search for lower electronic states (136 atoms): 457 s on 16 vCPUs (Intel Xeon).", "RPBE single points on 5 structures in the DFT code, with a search for lower electronic states (136 atoms): 205 s on 16 vCPUs (Intel Xeon).", "HSE06-D3(BJ) single points on 5 structures in the DFT code, with a search for lower electronic states (136 atoms): 1,218 s on 16 vCPUs (Intel Xeon).", "ωB97M-V single points on 5 structures in the DFT code, with a search for lower electronic states (136 atoms): 8,205 s on 16 vCPUs (Intel Xeon).", "r²SCAN+rVV10 force constants by finite differences in the DFT code, 7 runs (126 to 136 atoms): 668 to 2,212 s each on 16 vCPUs (AMD EPYC, Intel Xeon).", "r²SCAN+rVV10 force constants by finite differences in the DFT code, 2 runs (10 atoms): 241 to 291 s each on 8 vCPUs (AMD EPYC, Intel Xeon).", "search for bound states with the learned potential PET-MAD and D3(BJ) (136 atoms): 327 s on 16 vCPUs (Intel Xeon).", "HSE06-D3(BJ) single point, with a search for lower electronic states, 3 runs (126 atoms): 12 to 20 s each on one H200.", "ωB97M-V single point, with a search for lower electronic states, 3 runs (126 atoms): 25 to 30 s each on one H200.", "r²SCAN+rVV10 relaxation of a molecule in the DFT code, with the learned potential OrbMol-v2 choosing the steps, 2 runs (10 atoms): 19 to 28 s each on 16 vCPUs (AMD EPYC).", "a run of the DFT code that needed more memory, 2 runs (10 atoms): 33 to 49 s each on 8 vCPUs (AMD EPYC).", "ωB97M-V single point of a molecule in the DFT code, with a search for lower electronic states, 2 runs (10 atoms): 17 to 19 s each on one H200."]}